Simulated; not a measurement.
{"formula": "Sr4Hf3SnO12", "space_group": "P-1", "property": "point defect", "of": {"defect": "N on O's site", "site": ["O", "2i", 0.2227, 0.2787, 0.4638]}, "method": {"name": "HSE06 supercell at one k-point, with the atoms held where r²SCAN left them after a search in PBEsol, and corrected for its size", "program": "VASP 6.6.1, with our DFT code for the band gap and the permittivities, and pydefect 0.10.1 for the correction"}, "notes": ["VASP then ran HSE06 on three of the defect's structures and on the perfect cell, with the atoms held. Those are the states that were stable in r²SCAN or might become so, and the hybrid hasn't tested any other charge. The valence-band top is the perfect cell's highest level, moved by r²SCAN's step from its k-point to the true top, and the gap of 5.9 eV is HSE06's by our DFT code. These values leave out spin–orbit coupling, which hardly changes the ground state's gap.", "Each charge's spin was chosen at a k-point that splits degenerate levels, and in PBEsol unless another came close there, so a higher one may be the true one. Only the nearest neighbours are listed, so longer bonds may be left out.", "The remaining notes are on the crystal's structure and ground state.", "The gap in r²SCAN is typically 20 to 30% too narrow, by our tests."], "caution": "Some of these results are doubtful; see the notes after them.", "values": {"host_band_gap_eV": 5.93, "stable_charges": [1, 0, -1], "transition_levels": [{"charges": "+1/0", "above_valence_band_eV": 1.43, "below_conduction_band_eV": 4.5}, {"charges": "0/-1", "above_valence_band_eV": 2.2, "below_conduction_band_eV": 3.73}]}, "structure": {"cell": {"a": 5.757, "b": 5.779, "c": 8.146, "alpha": 90.03, "beta": 90.02, "gamma": 90.03}, "sites": [["Sr", "2i", 0.0061, 0.5249, 0.2511], ["Sr", "2i", 0.4955, 0.0256, 0.2514], ["Hf", "1a", 0, 0, 0], ["Hf", "1b", 0, 0, 0.5], ["Hf", "1e", 0.5, 0.5, 0], ["Sn", "1h", 0.5, 0.5, 0.5], ["O", "2i", 0.0668, 0.0145, 0.7498], ["O", "2i", 0.215, 0.285, 0.035], ["O", "2i", 0.2227, 0.2787, 0.4638], ["O", "2i", 0.2792, 0.7775, 0.4647], ["O", "2i", 0.2851, 0.7848, 0.0346], ["O", "2i", 0.4323, 0.5134, 0.749]], "relaxed_in": "r²SCAN", "starting_structure": "a guess, made by putting other elements into another crystal's structure, and relaxing or resizing it with learned potentials"}, "ground_state": {"method": "r²SCAN", "program": "our DFT code", "energy_above_hull_meV_per_atom": 0, "magnetic_order": "none"}, "notes_on_the_results": {"notes": ["Charges from +1 to −1 were calculated, in a supercell of 80 atoms whose images lie 11.5 Å apart. There, at one mean-value k-point, away from Γ, VASP relaxed 13 defect structures with PBEsol, and then, with r²SCAN, the best at each charge that the defect held. A relaxation stops, often at its first step in the second functional, once it is predicted to gain under 4 meV more in the first or 8 meV in the second, and that gain is counted. One that runs out of steps may have up to 50 meV left. The size correction (after Kumagai and Oba) uses a static permittivity of 23 to 28 by axis. Of three sites it is on the one that is lowest at a charge of −1, by 0.02 and 0.30 eV in PBEsol. Its other charges were started only there, and on another site its levels may differ. Of the six sites that O has, only three were calculated.", "As the Fermi level rises through the gap, the defect's charge goes from +1 to 0, then −1. (+1/0) lies 1.43 eV above the valence-band top and 4.50 eV below the conduction-band bottom. (0/−1) lies 2.20 eV above the valence-band top and 3.73 eV below the conduction-band bottom.", "Counting from the valence-band top, the study from r²SCAN's energies, in the same gap, has (+1/0) at 1.48 eV; (0/−1) at 2.25 eV.", "At a charge of −1, it has 1 Hf at 2.00 Å, 1 Sn at 2.03 Å and 3 Sr at 2.60 to 2.82 Å, where O had 1 Sn at 2.07 Å, 1 Hf at 2.08 Å and 3 Sr at 2.57 to 2.90 Å. At a charge of 0, with one unpaired electron and 78% of the atoms' spin on one N, it has 1 Sn at 2.09 Å, 1 Hf at 2.15 Å and 3 Sr at 2.68 to 2.87 Å, where O had 1 Sn at 2.07 Å, 1 Hf at 2.08 Å and 3 Sr at 2.57 to 2.90 Å. At a charge of +1, with two unpaired electrons and 75% of the atoms' spin on one N, it has 1 Sn at 2.15 Å, 1 Hf at 2.24 Å and 3 Sr at 2.82 to 2.96 Å, where O had 1 Sn at 2.07 Å, 1 Hf at 2.08 Å and 3 Sr at 2.57 to 2.90 Å.", "HSE06 often makes so wide a gap too narrow, by a few tenths of an eV or, in the widest, by over 2 eV, so levels may lie further from one edge or both than is given, and one just inside the true gap may be missed."], "on_the_method": {"known_error": "Only two deep acceptors' levels were checked, which were 0.06 and 0.13 eV deeper than measured."}}, "run_times": {"this_property": ["Our DFT code, r²SCAN single point (20 atoms, 36 k-points): 15 s on 4 vCPUs (Intel Xeon).", "Our DFT code, HSE06 single point with band energies (20 atoms, 24 k-points, bands at 2 k-points): 1.9 min on 16 vCPUs (AMD EPYC).", "Our DFT code, r²SCAN single point with band energies (20 atoms, 64 k-points, bands at 4 k-points): 11 s on 16 vCPUs (AMD EPYC).", "Our DFT code, r²SCAN DFPT Γ-point phonons, permittivity and Born charges with their ground state (20 atoms, 36 k-points, further k-points of its own for the field's response): 65 s on 16 vCPUs (AMD EPYC).", "pydefect, finite-size charge corrections, 14 runs: 1 to 3 s each on 4 vCPUs (AMD EPYC), summing to 32 s.", "Its runs, timed or not, include those on the perfect crystal, and the semilocal search for the defect's structures."]}}